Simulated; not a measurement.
{"material": "amorphous PrScO₃ on GaN", "family": "amorphous insulators on GaN and silicon carbide", "design": {"channel": "GaN", "host": "Sc", "guest": "Pr", "share": 0.5, "nitrogen": 0}, "what": "one periodic stack of amorphous PrScO₃ and GaN(0001), with two interfaces", "formula": "Ga120Pr21Sc21H18N120O72", "method": "Quenched from the melt with the learned potential PET-MAD, and partly relaxed in r²SCAN (our DFT code) with the channel's inner planes held. The barriers use this stack's line-up, HSE06 edges for the channel, and dielectric-dependent PBE0 edges for the vibrating glass. The channel is two mirrored halves, whose backs are capped with hydrogen and face each other across a gap.", "check_against_measurements": {"summary": "Barriers for holes were compared with 18 photoemission values from three groups, mostly of simple oxides on GaN. A change of insulator within one group's values was 0.63 eV off, against 1.03 eV for predicting no change, but among the metal oxides alone it was hardly better than predicting no change. Barriers for electrons failed the same check (1.6 eV off, no better than no change), and oxynitrides, the interface's own dipole and the other properties are unchecked.", "properties": {"barrier for holes": {"bar": "missed, with an error in a change of 0.63 eV, where 0.5 was allowed and predicting no change gives 1.03", "least_change_taken_as_resolved": "0.65 eV"}}, "failed": {"barrier for electrons": "an error in a change of 1.63 eV, against a bar of 0.50 and 1.60 for predicting no change"}}, "known_limit": "Against 12 measured cases on GaN and SiC, ten of this method's conduction edges were within about 0.8 eV, as often high as low. MgO's was about 3 eV too low, and that of an oxide of Al and Ti 1.5 eV too high. So a change in the barrier for electrons between insulators was no better than predicting none. Where our DFT code holds a lanthanide's 4f shell in the core, it uses pslibrary's PAW files with an added f projector. That projector was set by agreement with VASP, so a repeat in VASP isn't wholly independent.", "caveats": ["The learned potential treated Pr as La. DFT has Pr with its 4f shell in the core, so the edges leave out any 4f levels.", "By our own rule, a cell is partly crystallised if its cations' strongest Bragg peak is over half a perfect crystal's. Glassy ones have 0.15 to 0.4 of it, and some lie between.", "The hybrid's gaps of these glasses can miss those of real films by about 2 eV either way. Silica's is 9.9 eV against a measured 8.9 (Afanas'ev and Stesmans, 2000), and MgO's barriers on GaN are 2.3 eV for holes and 0.1 for electrons, against a measured 1.2 and 2.8 (Supardan and colleagues, 2019)."], "quench_ps": 13.8, "partly_crystallised": false, "strongest_bragg_peak_of_the_cations": 0.378, "barriers_ev": {"electrons": 1.213, "holes": 0.972}, "r2scan_gap_at_one_k_point_ev": 2.33, "largest_force_left_ev_angstrom": 0.1, "structure_from_learned_potential": {"lattice_angstrom": [[9.567, 5.524, 0.0], [-9.567, 5.524, 0.0], [0.0, 0.0, 47.538]], "sites_fractional": [["Ga", 0.007, 0.5105, 0.5894], ["Ga", 0.1717, 0.8329, 0.589], ["Ga", 0.0031, 0.9995, 0.5876], ["Ga", 0.1561, 0.3305, 0.5907], ["Ga", 0.3389, 0.6688, 0.5886], ["Ga", 0.3347, 0.1767, 0.5904], ["Ga", 0.4955, 0.5005, 0.5905], ["Ga", 0.6712, 0.8361, 0.592], ["Ga", 0.5025, 0.002, 0.5917], ["Ga", 0.677, 0.3295, 0.59], ["Ga", 0.8239, 0.6585, 0.5901], ["Ga", 0.8288, 0.1568, 0.5877], ["N", 0.1729, 0.6707, 0.5754], ["N", 0.3342, 0.0053, 0.578], ["N", 0.1676, 0.17, 0.5761], ["N", 0.3276, 0.4952, 0.5766], ["N", 0.5059, 0.8387, 0.5769], ["N", 0.5083, 0.337, 0.5781], ["N", 0.6627, 0.6657, 0.577], ["N", 0.8356, 0.9955, 0.5752], ["N", 0.6649, 0.1619, 0.5756], ["N", 0.8361, 0.501, 0.5762], ["N", 0.9988, 0.8257, 0.5773], ["N", 0.9932, 0.3347, 0.5766], ["Ga", 0.1674, 0.667, 0.5348], ["Ga", 0.3342, 0.0012, 0.5361], ["Ga", 0.1673, 0.1677, 0.5353], ["Ga", 0.3325, 0.4989, 0.5356], ["Ga", 0.5017, 0.835, 0.536], ["Ga", 0.5016, 0.3342, 0.5362], ["Ga", 0.666, 0.667, 0.5359], ["Ga", 0.8328, 0.9987, 0.5349], ["Ga", 0.6658, 0.1658, 0.5351], ["Ga", 0.8337, 0.5001, 0.5354], ["Ga", 0.9996, 0.8315, 0.5356], ["Ga", 0.9994, 0.3337, 0.5355], ["N", 0.0, 0.5, 0.5221], ["N", 0.1667, 0.8333, 0.5221], ["N", 0.0, 0.0, 0.5221], ["N", 0.1667, 0.3333, 0.5221], ["N", 0.3333, 0.6667, 0.5221], ["N", 0.3333, 0.1667, 0.5221], ["N", 0.5, 0.5, 0.5221], ["N", 0.6667, 0.8333, 0.5221], ["N", 0.5, 0.0, 0.5221], ["N", 0.6667, 0.3333, 0.5221], ["N", 0.8333, 0.6667, 0.5221], ["N", 0.8333, 0.1667, 0.5221], ["Ga", 0.0, 0.5, 0.4809], ["Ga", 0.1667, 0.8333, 0.4809], ["Ga", 0.0, 0.0, 0.4809], ["Ga", 0.1667, 0.3333, 0.4809], ["Ga", 0.3333, 0.6667, 0.4809], ["Ga", 0.3333, 0.1667, 0.4809], ["Ga", 0.5, 0.5, 0.4809], ["Ga", 0.6667, 0.8333, 0.4809], ["Ga", 0.5, 0.0, 0.4809], ["Ga", 0.6667, 0.3333, 0.4809], ["Ga", 0.8333, 0.6667, 0.4809], ["Ga", 0.8333, 0.1667, 0.4809], ["N", 0.1667, 0.6667, 0.4675], ["N", 0.3333, 1.0, 0.4675], ["N", 0.1667, 0.1667, 0.4675], ["N", 0.3333, 0.5, 0.4675], ["N", 0.5, 0.8333, 0.4675], ["N", 0.5, 0.3333, 0.4675], ["N", 0.6667, 0.6667, 0.4675], ["N", 0.8333, 1.0, 0.4675], ["N", 0.6667, 0.1667, 0.4675], ["N", 0.8333, 0.5, 0.4675], ["N", 0.0, 0.8333, 0.4675], ["N", 1.0, 0.3333, 0.4675], ["Ga", 0.1667, 0.6667, 0.4263], ["Ga", 0.3333, 1.0, 0.4263], ["Ga", 0.1667, 0.1667, 0.4263], ["Ga", 0.3333, 0.5, 0.4263], ["Ga", 0.5, 0.8333, 0.4263], ["Ga", 0.5, 0.3333, 0.4263], ["Ga", 0.6667, 0.6667, 0.4263], ["Ga", 0.8333, 1.0, 0.4263], ["Ga", 0.6667, 0.1667, 0.4263], ["Ga", 0.8333, 0.5, 0.4263], ["Ga", 0.0, 0.8333, 0.4263], ["Ga", 1.0, 0.3333, 0.4263], ["N", 0.0, 0.5, 0.4128], ["N", 0.1667, 0.8333, 0.4128], ["N", 0.0, 0.0, 0.4128], ["N", 0.1667, 0.3333, 0.4128], ["N", 0.3333, 0.6667, 0.4128], ["N", 0.3333, 0.1667, 0.4128], ["N", 0.5, 0.5, 0.4128], ["N", 0.6667, 0.8333, 0.4128], ["N", 0.5, 0.0, 0.4128], ["N", 0.6667, 0.3333, 0.4128], ["N", 0.8333, 0.6667, 0.4128], ["N", 0.8333, 0.1667, 0.4128], ["Ga", 0.0, 0.5, 0.3717], ["Ga", 0.1667, 0.8333, 0.3717], ["Ga", 0.0, 0.0, 0.3717], ["Ga", 0.1667, 0.3333, 0.3717], ["Ga", 0.3333, 0.6667, 0.3717], ["Ga", 0.3333, 0.1667, 0.3717], ["Ga", 0.5, 0.5, 0.3717], ["Ga", 0.6667, 0.8333, 0.3717], ["Ga", 0.5, 0.0, 0.3717], ["Ga", 0.6667, 0.3333, 0.3717], ["Ga", 0.8333, 0.6667, 0.3717], ["Ga", 0.8333, 0.1667, 0.3717], ["N", 0.1667, 0.6667, 0.3582], ["N", 0.3333, 1.0, 0.3582], ["N", 0.1667, 0.1667, 0.3582], ["N", 0.3333, 0.5, 0.3582], ["N", 0.5, 0.8333, 0.3582], ["N", 0.5, 0.3333, 0.3582], ["N", 0.6667, 0.6667, 0.3582], ["N", 0.8333, 1.0, 0.3582], ["N", 0.6667, 0.1667, 0.3582], ["N", 0.8333, 0.5, 0.3582], ["N", 0.0, 0.8333, 0.3582], ["N", 1.0, 0.3333, 0.3582], ["H", 0.3333, 1.0, 0.3368], ["H", 0.1667, 0.1667, 0.3368], ["H", 0.3333, 0.5, 0.3368], ["H", 0.5, 0.8333, 0.3368], ["H", 0.6667, 0.6667, 0.3368], ["H", 0.6667, 0.1667, 0.3368], ["H", 0.8333, 0.5, 0.3368], ["H", 0.0, 0.8333, 0.3368], ["H", 1.0, 0.3333, 0.3368], ["Ga", 0.9997, 0.5023, 0.0065], ["Ga", 0.1708, 0.8372, 0.9997], ["Ga", 0.9994, 0.9971, 0.9978], ["Ga", 0.17, 0.3323, 0.996], ["Ga", 0.337, 0.6684, 0.9991], ["Ga", 0.3292, 0.1658, 0.9976], ["Ga", 0.5065, 0.4999, 0.9988], ["Ga", 0.6668, 0.8354, 0.9999], ["Ga", 0.4992, 0.0001, 0.0042], ["Ga", 0.6611, 0.328, 0.0018], ["Ga", 0.8348, 0.6729, 0.9981], ["Ga", 0.8321, 0.1645, 0.0076], ["N", 0.169, 0.6663, 0.0134], ["N", 0.3324, 0.0034, 0.0144], ["N", 0.1637, 0.1664, 0.0121], ["N", 0.3345, 0.4986, 0.0116], ["N", 0.5, 0.832, 0.0147], ["N", 0.4956, 0.3304, 0.0138], ["N", 0.6693, 0.6696, 0.0132], ["N", 0.8353, 0.9999, 0.014], ["N", 0.6693, 0.1682, 0.0161], ["N", 0.8314, 0.5014, 0.0126], ["N", 0.0011, 0.8328, 0.0131], ["N", 0.0024, 0.3343, 0.012], ["Ga", 0.1696, 0.6692, 0.0552], ["Ga", 0.3323, 0.0013, 0.0549], ["Ga", 0.1667, 0.1664, 0.0534], ["Ga", 0.334, 0.4996, 0.0534], ["Ga", 0.5002, 0.8323, 0.0552], ["Ga", 0.4976, 0.3325, 0.0545], ["Ga", 0.6667, 0.6665, 0.0542], ["Ga", 0.8338, 0.9974, 0.0554], ["Ga", 0.6658, 0.167, 0.0567], ["Ga", 0.8314, 0.501, 0.055], ["Ga", 0.0, 0.8333, 0.054], ["Ga", 0.0027, 0.3337, 0.0557], ["N", 0.0, 0.5, 0.0681], ["N", 0.1667, 0.8333, 0.0681], ["N", 0.0, 0.0, 0.0681], ["N", 0.1667, 0.3333, 0.0681], ["N", 0.3333, 0.6667, 0.0681], ["N", 0.3333, 0.1667, 0.0681], ["N", 0.5, 0.5, 0.0681], ["N", 0.6667, 0.8333, 0.0681], ["N", 0.5, 0.0, 0.0681], ["N", 0.6667, 0.3333, 0.0681], ["N", 0.8333, 0.6667, 0.0681], ["N", 0.8333, 0.1667, 0.0681], ["Ga", 0.0, 0.5, 0.1093], ["Ga", 0.1667, 0.8333, 0.1093], ["Ga", 0.0, 0.0, 0.1093], ["Ga", 0.1667, 0.3333, 0.1093], ["Ga", 0.3333, 0.6667, 0.1093], ["Ga", 0.3333, 0.1667, 0.1093], ["Ga", 0.5, 0.5, 0.1093], ["Ga", 0.6667, 0.8333, 0.1093], ["Ga", 0.5, 0.0, 0.1093], ["Ga", 0.6667, 0.3333, 0.1093], ["Ga", 0.8333, 0.6667, 0.1093], ["Ga", 0.8333, 0.1667, 0.1093], ["N", 0.1667, 0.6667, 0.1227], ["N", 0.3333, 1.0, 0.1227], ["N", 0.1667, 0.1667, 0.1227], ["N", 0.3333, 0.5, 0.1227], ["N", 0.5, 0.8333, 0.1227], ["N", 0.5, 0.3333, 0.1227], ["N", 0.6667, 0.6667, 0.1227], ["N", 0.8333, 1.0, 0.1227], ["N", 0.6667, 0.1667, 0.1227], ["N", 0.8333, 0.5, 0.1227], ["N", 0.0, 0.8333, 0.1227], ["N", 1.0, 0.3333, 0.1227], ["Ga", 0.1667, 0.6667, 0.1639], ["Ga", 0.3333, 1.0, 0.1639], ["Ga", 0.1667, 0.1667, 0.1639], ["Ga", 0.3333, 0.5, 0.1639], ["Ga", 0.5, 0.8333, 0.1639], ["Ga", 0.5, 0.3333, 0.1639], ["Ga", 0.6667, 0.6667, 0.1639], ["Ga", 0.8333, 1.0, 0.1639], ["Ga", 0.6667, 0.1667, 0.1639], ["Ga", 0.8333, 0.5, 0.1639], ["Ga", 0.0, 0.8333, 0.1639], ["Ga", 1.0, 0.3333, 0.1639], ["N", 0.0, 0.5, 0.1774], ["N", 0.1667, 0.8333, 0.1774], ["N", 0.0, 0.0, 0.1774], ["N", 0.1667, 0.3333, 0.1774], ["N", 0.3333, 0.6667, 0.1774], ["N", 0.3333, 0.1667, 0.1774], ["N", 0.5, 0.5, 0.1774], ["N", 0.6667, 0.8333, 0.1774], ["N", 0.5, 0.0, 0.1774], ["N", 0.6667, 0.3333, 0.1774], ["N", 0.8333, 0.6667, 0.1774], ["N", 0.8333, 0.1667, 0.1774], ["Ga", 0.0, 0.5, 0.2185], ["Ga", 0.1667, 0.8333, 0.2185], ["Ga", 0.0, 0.0, 0.2185], ["Ga", 0.1667, 0.3333, 0.2185], ["Ga", 0.3333, 0.6667, 0.2185], ["Ga", 0.3333, 0.1667, 0.2185], ["Ga", 0.5, 0.5, 0.2185], ["Ga", 0.6667, 0.8333, 0.2185], ["Ga", 0.5, 0.0, 0.2185], ["Ga", 0.6667, 0.3333, 0.2185], ["Ga", 0.8333, 0.6667, 0.2185], ["Ga", 0.8333, 0.1667, 0.2185], ["N", 0.1667, 0.6667, 0.232], ["N", 0.3333, 1.0, 0.232], ["N", 0.1667, 0.1667, 0.232], ["N", 0.3333, 0.5, 0.232], ["N", 0.5, 0.8333, 0.232], ["N", 0.5, 0.3333, 0.232], ["N", 0.6667, 0.6667, 0.232], ["N", 0.8333, 1.0, 0.232], ["N", 0.6667, 0.1667, 0.232], ["N", 0.8333, 0.5, 0.232], ["N", 0.0, 0.8333, 0.232], ["N", 1.0, 0.3333, 0.232], ["H", 0.3333, 1.0, 0.2535], ["H", 0.1667, 0.1667, 0.2535], ["H", 0.3333, 0.5, 0.2535], ["H", 0.5, 0.8333, 0.2535], ["H", 0.6667, 0.6667, 0.2535], ["H", 0.6667, 0.1667, 0.2535], ["H", 0.8333, 0.5, 0.2535], ["H", 0.0, 0.8333, 0.2535], ["H", 1.0, 0.3333, 0.2535], ["O", 0.2302, 0.3736, 0.7369], ["Sc", 0.668, 0.8764, 0.7315], ["Pr", 0.8245, 0.5238, 0.7786], ["O", 0.578, 0.285, 0.9103], ["Sc", 0.5081, 0.8648, 0.9427], ["O", 0.7823, 0.2219, 0.8266], ["O", 0.4804, 0.9951, 0.9131], ["Pr", 0.2008, 0.8788, 0.7874], ["O", 0.0343, 0.5317, 0.6287], ["O", 0.2464, 0.661, 0.7708], ["Sc", 0.7117, 0.4703, 0.9391], ["O", 0.4292, 0.0978, 0.791], ["O", 0.6701, 0.7132, 0.8549], ["O", 0.7283, 0.5014, 0.6988], ["Sc", 0.603, 0.2191, 0.8145], ["O", 0.9728, 0.4852, 0.8016], ["O", 0.8206, 0.7311, 0.7987], ["O", 0.7027, 0.9149, 0.6896], ["O", 0.6984, 0.4285, 0.823], ["Pr", 0.3225, 0.7826, 0.7227], ["Pr", 0.5162, 0.7002, 0.6592], ["O", 0.1347, 0.2101, 0.6829], ["O", 0.0833, 0.4869, 0.8519], ["O", 0.642, 0.3022, 0.9642], ["Sc", 0.3179, 0.5257, 0.7639], ["O", 0.5536, 0.7516, 0.9149], ["Pr", 0.5491, 0.4169, 0.8758], ["O", 0.6729, 0.8578, 0.9617], ["O", 0.9075, 0.8821, 0.9048], ["Sc", 0.9079, 0.3289, 0.6398], ["O", 0.4066, 0.352, 0.8302], ["Sc", 0.8985, 0.8682, 0.7664], ["O", 0.1822, 0.0276, 0.8234], ["O", 0.9806, 0.1447, 0.833], ["Pr", 0.91, 0.0452, 0.6602], ["O", 0.831, 0.6714, 0.9588], ["Pr", 0.047, 0.7467, 0.928], ["O", 0.0259, 0.2606, 0.8944], ["O", 0.4007, 0.0913, 0.6829], ["Sc", 0.8796, 0.4402, 0.8417], ["O", 0.012, 0.9798, 0.6257], ["O", 0.2318, 0.7674, 0.8279], ["O", 0.9043, 0.4937, 0.9299], ["Pr", 0.6015, 0.0557, 0.6773], ["O", 0.9808, 0.9808, 0.96], ["Pr", 0.935, 0.6936, 0.7094], ["O", 0.3973, 0.8198, 0.676], ["Sc", 0.2795, 0.3446, 0.6527], ["O", 0.5658, 0.999, 0.7278], ["Sc", 0.1934, 0.5802, 0.812], ["Sc", 0.7462, 0.7715, 0.9318], ["Pr", 0.2373, 0.1135, 0.7149], ["O", 0.4368, 0.2523, 0.7403], ["O", 0.106, 0.6279, 0.6946], ["O", 0.3357, 0.1991, 0.6299], ["Sc", 0.2833, 0.0618, 0.859], ["O", 0.6939, 0.2687, 0.773], ["O", 0.8772, 0.2525, 0.6785], ["Pr", 0.1097, 0.1309, 0.9272], ["O", 0.4739, 0.6858, 0.7335], ["O", 0.1587, 0.6283, 0.902], ["Pr", 0.2924, 0.2311, 0.7885], ["O", 0.683, 0.0111, 0.8723], ["O", 0.4967, 0.0313, 0.6301], ["O", 0.3184, 0.156, 0.9583], ["O", 0.8174, 0.316, 0.8783], ["O", 0.6873, 0.8428, 0.6303], ["Pr", 0.5047, 0.7614, 0.8693], ["Pr", 0.5762, 0.5868, 0.8139], ["O", 0.0153, 0.8828, 0.6795], ["Sc", 0.8661, 0.1659, 0.8627], ["O", 0.1788, 0.8307, 0.6303], ["O", 0.8128, 0.6435, 0.6299], ["O", 0.2688, 0.1999, 0.883], ["Sc", 0.9921, 0.8084, 0.6411], ["O", 0.3923, 0.5035, 0.8838], ["Pr", 0.2139, 0.3506, 0.8539], ["O", 0.7685, 0.7533, 0.7341], ["Pr", 0.3756, 0.5172, 0.9336], ["O", 0.1845, 0.8303, 0.9623], ["Pr", 0.0938, 0.3897, 0.7026], ["O", 0.4763, 0.4966, 0.6293], ["O", 0.4427, 0.4141, 0.6825], ["Pr", 0.6281, 0.434, 0.6539], ["O", 0.3876, 0.6181, 0.8264], ["Sc", 0.4794, 0.1425, 0.9428], ["O", 0.5195, 0.0172, 0.9667], ["O", 0.1118, 0.3054, 0.6285], ["Pr", 0.9212, 0.2119, 0.7919], ["Pr", 0.9113, 0.8329, 0.8579], ["O", 0.3544, 0.6874, 0.6263], ["O", 0.1769, 0.3847, 0.7961], ["Sc", 0.2079, 0.6601, 0.6537], ["Sc", 0.5127, 0.1268, 0.7517], ["O", 0.4982, 0.1519, 0.8539], ["O", 0.1683, 0.3324, 0.9572], ["O", 0.9308, 0.6301, 0.859], ["O", 0.68, 0.5812, 0.9097], ["Sc", 0.1359, 0.7033, 0.8649], ["O", 0.3035, 0.9599, 0.7417], ["O", 0.2544, 0.5101, 0.6702], ["O", 0.1046, 0.0337, 0.7626], ["O", 0.1506, 0.8826, 0.8793], ["Sc", 0.332, 0.0292, 0.645], ["Sc", 0.6063, 0.139, 0.8861], ["O", 0.8197, 0.1353, 0.6262], ["O", 0.7283, 0.3311, 0.628], ["O", 0.9952, 0.7295, 0.7566], ["O", 0.3597, 0.6853, 0.9606], ["Sc", 0.9958, 0.4296, 0.9027], ["Pr", 0.5385, 0.4953, 0.725], ["O", 0.5355, 0.5028, 0.9607], ["O", 0.8074, 0.9901, 0.7633], ["O", 0.4689, 0.4781, 0.7732]]}, "structure_after_r2scan": {"lattice_angstrom": [[9.567, 5.524, 0.0], [-9.567, 5.524, 0.0], [0.0, 0.0, 47.538]], "sites_fractional": [["Ga", 0.0068, 0.509, 0.59], ["Ga", 0.1706, 0.8329, 0.5898], ["Ga", 0.0034, 0.0005, 0.5886], ["Ga", 0.1578, 0.3315, 0.5905], ["Ga", 0.3385, 0.6692, 0.5891], ["Ga", 0.3354, 0.1779, 0.5908], ["Ga", 0.4957, 0.5021, 0.5902], ["Ga", 0.6718, 0.8364, 0.593], ["Ga", 0.5027, 0.002, 0.5925], ["Ga", 0.6746, 0.3293, 0.5904], ["Ga", 0.8247, 0.6591, 0.5902], ["Ga", 0.8308, 0.1587, 0.5879], ["N", 0.1719, 0.6707, 0.5759], ["N", 0.3342, 0.0053, 0.5785], ["N", 0.1678, 0.1695, 0.5762], ["N", 0.3281, 0.4969, 0.5763], ["N", 0.5064, 0.839, 0.5774], ["N", 0.508, 0.3378, 0.5779], ["N", 0.6642, 0.6673, 0.5771], ["N", 0.8361, 0.9963, 0.5758], ["N", 0.6652, 0.1625, 0.5761], ["N", 0.8357, 0.5002, 0.5767], ["N", 0.9989, 0.8269, 0.5776], ["N", 0.9944, 0.3352, 0.5764], ["Ga", 0.1674, 0.6671, 0.5352], ["Ga", 0.3341, 0.0012, 0.5364], ["Ga", 0.1672, 0.1675, 0.5355], ["Ga", 0.3324, 0.4993, 0.5356], ["Ga", 0.502, 0.8352, 0.5364], ["Ga", 0.5016, 0.3343, 0.5362], ["Ga", 0.6663, 0.6674, 0.5361], ["Ga", 0.8329, 0.9986, 0.5353], ["Ga", 0.6658, 0.1658, 0.5355], ["Ga", 0.8337, 0.5, 0.5357], ["Ga", 0.9996, 0.8318, 0.5359], ["Ga", 0.9995, 0.3339, 0.5356], ["N", 0.0, 0.5, 0.5221], ["N", 0.1667, 0.8333, 0.5221], ["N", 0.0, 0.0, 0.5221], ["N", 0.1667, 0.3333, 0.5221], ["N", 0.3333, 0.6667, 0.5221], ["N", 0.3333, 0.1667, 0.5221], ["N", 0.5, 0.5, 0.5221], ["N", 0.6667, 0.8333, 0.5221], ["N", 0.5, 0.0, 0.5221], ["N", 0.6667, 0.3333, 0.5221], ["N", 0.8333, 0.6667, 0.5221], ["N", 0.8333, 0.1667, 0.5221], ["Ga", 0.0, 0.5, 0.4809], ["Ga", 0.1667, 0.8333, 0.4809], ["Ga", 0.0, 0.0, 0.4809], ["Ga", 0.1667, 0.3333, 0.4809], ["Ga", 0.3333, 0.6667, 0.4809], ["Ga", 0.3333, 0.1667, 0.4809], ["Ga", 0.5, 0.5, 0.4809], ["Ga", 0.6667, 0.8333, 0.4809], ["Ga", 0.5, 0.0, 0.4809], ["Ga", 0.6667, 0.3333, 0.4809], ["Ga", 0.8333, 0.6667, 0.4809], ["Ga", 0.8333, 0.1667, 0.4809], ["N", 0.1667, 0.6667, 0.4675], ["N", 0.3333, 1.0, 0.4675], ["N", 0.1667, 0.1667, 0.4675], ["N", 0.3333, 0.5, 0.4675], ["N", 0.5, 0.8333, 0.4675], ["N", 0.5, 0.3333, 0.4675], ["N", 0.6667, 0.6667, 0.4675], ["N", 0.8333, 1.0, 0.4675], ["N", 0.6667, 0.1667, 0.4675], ["N", 0.8333, 0.5, 0.4675], ["N", 0.0, 0.8333, 0.4675], ["N", 1.0, 0.3333, 0.4675], ["Ga", 0.1667, 0.6667, 0.4263], ["Ga", 0.3333, 1.0, 0.4263], ["Ga", 0.1667, 0.1667, 0.4263], ["Ga", 0.3333, 0.5, 0.4263], ["Ga", 0.5, 0.8333, 0.4263], ["Ga", 0.5, 0.3333, 0.4263], ["Ga", 0.6667, 0.6667, 0.4263], ["Ga", 0.8333, 1.0, 0.4263], ["Ga", 0.6667, 0.1667, 0.4263], ["Ga", 0.8333, 0.5, 0.4263], ["Ga", 0.0, 0.8333, 0.4263], ["Ga", 1.0, 0.3333, 0.4263], ["N", 0.0, 0.5, 0.4128], ["N", 0.1667, 0.8333, 0.4128], ["N", 0.0, 0.0, 0.4128], ["N", 0.1667, 0.3333, 0.4128], ["N", 0.3333, 0.6667, 0.4128], ["N", 0.3333, 0.1667, 0.4128], ["N", 0.5, 0.5, 0.4128], ["N", 0.6667, 0.8333, 0.4128], ["N", 0.5, 0.0, 0.4128], ["N", 0.6667, 0.3333, 0.4128], ["N", 0.8333, 0.6667, 0.4128], ["N", 0.8333, 0.1667, 0.4128], ["Ga", 0.0, 0.5, 0.3717], ["Ga", 0.1667, 0.8333, 0.3717], ["Ga", 0.0, 0.0, 0.3717], ["Ga", 0.1667, 0.3333, 0.3717], ["Ga", 0.3333, 0.6667, 0.3717], ["Ga", 0.3333, 0.1667, 0.3717], ["Ga", 0.5, 0.5, 0.3717], ["Ga", 0.6667, 0.8333, 0.3717], ["Ga", 0.5, 0.0, 0.3717], ["Ga", 0.6667, 0.3333, 0.3717], ["Ga", 0.8333, 0.6667, 0.3717], ["Ga", 0.8333, 0.1667, 0.3717], ["N", 0.1667, 0.6667, 0.3582], ["N", 0.3333, 1.0, 0.3582], ["N", 0.1667, 0.1667, 0.3582], ["N", 0.3333, 0.5, 0.3582], ["N", 0.5, 0.8333, 0.3582], ["N", 0.5, 0.3333, 0.3582], ["N", 0.6667, 0.6667, 0.3582], ["N", 0.8333, 1.0, 0.3582], ["N", 0.6667, 0.1667, 0.3582], ["N", 0.8333, 0.5, 0.3582], ["N", 0.0, 0.8333, 0.3582], ["N", 1.0, 0.3333, 0.3582], ["H", 0.3333, 1.0, 0.3368], ["H", 0.1667, 0.1667, 0.3368], ["H", 0.3333, 0.5, 0.3368], ["H", 0.5, 0.8333, 0.3368], ["H", 0.6667, 0.6667, 0.3368], ["H", 0.6667, 0.1667, 0.3368], ["H", 0.8333, 0.5, 0.3368], ["H", 0.0, 0.8333, 0.3368], ["H", 1.0, 0.3333, 0.3368], ["Ga", 0.9985, 0.5023, 0.0056], ["Ga", 0.1685, 0.8366, 0.9984], ["Ga", 0.9981, 0.997, 0.9977], ["Ga", 0.1687, 0.3313, 0.9956], ["Ga", 0.3349, 0.6668, 0.9991], ["Ga", 0.3274, 0.1656, 0.9975], ["Ga", 0.5045, 0.4989, 0.9988], ["Ga", 0.6653, 0.8343, 0.9991], ["Ga", 0.4981, 0.9988, 0.004], ["Ga", 0.659, 0.3271, 0.0015], ["Ga", 0.8329, 0.6724, 0.997], ["Ga", 0.8303, 0.1636, 0.0068], ["N", 0.1675, 0.6665, 0.0133], ["N", 0.331, 0.0023, 0.014], ["N", 0.1626, 0.1662, 0.0122], ["N", 0.3326, 0.4974, 0.0118], ["N", 0.4988, 0.8307, 0.0146], ["N", 0.4942, 0.3295, 0.014], ["N", 0.6684, 0.669, 0.013], ["N", 0.8331, 0.9991, 0.0139], ["N", 0.668, 0.1676, 0.016], ["N", 0.8299, 0.5009, 0.0123], ["N", 0.9993, 0.8318, 0.0127], ["N", 0.001, 0.3338, 0.0119], ["Ga", 0.1694, 0.6693, 0.0547], ["Ga", 0.3318, 0.0011, 0.0544], ["Ga", 0.1665, 0.1665, 0.0532], ["Ga", 0.3337, 0.4994, 0.0532], ["Ga", 0.5002, 0.8321, 0.0549], ["Ga", 0.4973, 0.3324, 0.0543], ["Ga", 0.6668, 0.6667, 0.0538], ["Ga", 0.8335, 0.9973, 0.055], ["Ga", 0.6657, 0.1669, 0.0563], ["Ga", 0.8312, 0.5012, 0.0545], ["Ga", 0.9997, 0.833, 0.0535], ["Ga", 0.0026, 0.3337, 0.0552], ["N", 0.0, 0.5, 0.0681], ["N", 0.1667, 0.8333, 0.0681], ["N", 0.0, 0.0, 0.0681], ["N", 0.1667, 0.3333, 0.0681], ["N", 0.3333, 0.6667, 0.0681], ["N", 0.3333, 0.1667, 0.0681], ["N", 0.5, 0.5, 0.0681], ["N", 0.6667, 0.8333, 0.0681], ["N", 0.5, 0.0, 0.0681], ["N", 0.6667, 0.3333, 0.0681], ["N", 0.8333, 0.6667, 0.0681], ["N", 0.8333, 0.1667, 0.0681], ["Ga", 0.0, 0.5, 0.1093], ["Ga", 0.1667, 0.8333, 0.1093], ["Ga", 0.0, 0.0, 0.1093], ["Ga", 0.1667, 0.3333, 0.1093], ["Ga", 0.3333, 0.6667, 0.1093], ["Ga", 0.3333, 0.1667, 0.1093], ["Ga", 0.5, 0.5, 0.1093], ["Ga", 0.6667, 0.8333, 0.1093], ["Ga", 0.5, 0.0, 0.1093], ["Ga", 0.6667, 0.3333, 0.1093], ["Ga", 0.8333, 0.6667, 0.1093], ["Ga", 0.8333, 0.1667, 0.1093], ["N", 0.1667, 0.6667, 0.1227], ["N", 0.3333, 1.0, 0.1227], ["N", 0.1667, 0.1667, 0.1227], ["N", 0.3333, 0.5, 0.1227], ["N", 0.5, 0.8333, 0.1227], ["N", 0.5, 0.3333, 0.1227], ["N", 0.6667, 0.6667, 0.1227], ["N", 0.8333, 1.0, 0.1227], ["N", 0.6667, 0.1667, 0.1227], ["N", 0.8333, 0.5, 0.1227], ["N", 0.0, 0.8333, 0.1227], ["N", 1.0, 0.3333, 0.1227], ["Ga", 0.1667, 0.6667, 0.1639], ["Ga", 0.3333, 1.0, 0.1639], ["Ga", 0.1667, 0.1667, 0.1639], ["Ga", 0.3333, 0.5, 0.1639], ["Ga", 0.5, 0.8333, 0.1639], ["Ga", 0.5, 0.3333, 0.1639], ["Ga", 0.6667, 0.6667, 0.1639], ["Ga", 0.8333, 1.0, 0.1639], ["Ga", 0.6667, 0.1667, 0.1639], ["Ga", 0.8333, 0.5, 0.1639], ["Ga", 0.0, 0.8333, 0.1639], ["Ga", 1.0, 0.3333, 0.1639], ["N", 0.0, 0.5, 0.1774], ["N", 0.1667, 0.8333, 0.1774], ["N", 0.0, 0.0, 0.1774], ["N", 0.1667, 0.3333, 0.1774], ["N", 0.3333, 0.6667, 0.1774], ["N", 0.3333, 0.1667, 0.1774], ["N", 0.5, 0.5, 0.1774], ["N", 0.6667, 0.8333, 0.1774], ["N", 0.5, 0.0, 0.1774], ["N", 0.6667, 0.3333, 0.1774], ["N", 0.8333, 0.6667, 0.1774], ["N", 0.8333, 0.1667, 0.1774], ["Ga", 0.0, 0.5, 0.2185], ["Ga", 0.1667, 0.8333, 0.2185], ["Ga", 0.0, 0.0, 0.2185], ["Ga", 0.1667, 0.3333, 0.2185], ["Ga", 0.3333, 0.6667, 0.2185], ["Ga", 0.3333, 0.1667, 0.2185], ["Ga", 0.5, 0.5, 0.2185], ["Ga", 0.6667, 0.8333, 0.2185], ["Ga", 0.5, 0.0, 0.2185], ["Ga", 0.6667, 0.3333, 0.2185], ["Ga", 0.8333, 0.6667, 0.2185], ["Ga", 0.8333, 0.1667, 0.2185], ["N", 0.1667, 0.6667, 0.232], ["N", 0.3333, 1.0, 0.232], ["N", 0.1667, 0.1667, 0.232], ["N", 0.3333, 0.5, 0.232], ["N", 0.5, 0.8333, 0.232], ["N", 0.5, 0.3333, 0.232], ["N", 0.6667, 0.6667, 0.232], ["N", 0.8333, 1.0, 0.232], ["N", 0.6667, 0.1667, 0.232], ["N", 0.8333, 0.5, 0.232], ["N", 0.0, 0.8333, 0.232], ["N", 1.0, 0.3333, 0.232], ["H", 0.3333, 1.0, 0.2535], ["H", 0.1667, 0.1667, 0.2535], ["H", 0.3333, 0.5, 0.2535], ["H", 0.5, 0.8333, 0.2535], ["H", 0.6667, 0.6667, 0.2535], ["H", 0.6667, 0.1667, 0.2535], ["H", 0.8333, 0.5, 0.2535], ["H", 0.0, 0.8333, 0.2535], ["H", 1.0, 0.3333, 0.2535], ["O", 0.2262, 0.3699, 0.7378], ["Sc", 0.6595, 0.8718, 0.7325], ["Pr", 0.81, 0.5167, 0.7811], ["O", 0.5673, 0.2737, 0.9109], ["Sc", 0.4985, 0.8577, 0.9423], ["O", 0.7595, 0.2086, 0.8275], ["O", 0.4666, 0.9865, 0.9136], ["Pr", 0.187, 0.8709, 0.7878], ["O", 0.0268, 0.526, 0.6293], ["O", 0.235, 0.6532, 0.7706], ["Sc", 0.7022, 0.4617, 0.9383], ["O", 0.4061, 0.0917, 0.7914], ["O", 0.6641, 0.7159, 0.8541], ["O", 0.7246, 0.5023, 0.6992], ["Sc", 0.5828, 0.2119, 0.8153], ["O", 0.9567, 0.4658, 0.802], ["O", 0.8036, 0.7198, 0.8002], ["O", 0.6944, 0.9084, 0.6903], ["O", 0.6803, 0.4203, 0.8254], ["Pr", 0.3143, 0.7756, 0.7238], ["Pr", 0.5066, 0.6952, 0.6601], ["O", 0.1311, 0.2079, 0.6828], ["O", 0.0688, 0.4754, 0.8523], ["O", 0.6355, 0.2968, 0.9643], ["Sc", 0.3146, 0.5254, 0.7642], ["O", 0.5428, 0.7444, 0.9148], ["Pr", 0.5197, 0.3908, 0.8767], ["O", 0.6658, 0.8504, 0.9612], ["O", 0.9036, 0.8696, 0.9048], ["Sc", 0.8924, 0.3273, 0.6416], ["O", 0.3852, 0.3278, 0.8298], ["Sc", 0.8856, 0.8593, 0.768], ["O", 0.1339, 0.9848, 0.8254], ["O", 0.9682, 0.1372, 0.8342], ["Pr", 0.9003, 0.0427, 0.6608], ["O", 0.8247, 0.6665, 0.9579], ["Pr", 0.035, 0.7411, 0.9262], ["O", 0.0154, 0.2507, 0.8948], ["O", 0.393, 0.0907, 0.6836], ["Sc", 0.8647, 0.4274, 0.8428], ["O", 0.0106, 0.9807, 0.6268], ["O", 0.2213, 0.7559, 0.8272], ["O", 0.8954, 0.4889, 0.9293], ["Pr", 0.5894, 0.0473, 0.679], ["O", 0.9754, 0.9831, 0.9603], ["Pr", 0.9306, 0.6902, 0.7114], ["O", 0.3883, 0.8148, 0.6768], ["Sc", 0.2769, 0.3448, 0.6528], ["O", 0.5541, 0.9925, 0.7288], ["Sc", 0.1776, 0.568, 0.8117], ["Sc", 0.7349, 0.7613, 0.9301], ["Pr", 0.2188, 0.0984, 0.7152], ["O", 0.4197, 0.2474, 0.7402], ["O", 0.0983, 0.6214, 0.6966], ["O", 0.3389, 0.2026, 0.6302], ["Sc", 0.2643, 0.0499, 0.8582], ["O", 0.6714, 0.2666, 0.7737], ["O", 0.8676, 0.2427, 0.6797], ["Pr", 0.1025, 0.1293, 0.9267], ["O", 0.4661, 0.6813, 0.7342], ["O", 0.1477, 0.6223, 0.9016], ["Pr", 0.2798, 0.232, 0.7853], ["O", 0.6656, 0.9994, 0.8731], ["O", 0.4935, 0.028, 0.631], ["O", 0.3133, 0.155, 0.9584], ["O", 0.8055, 0.3048, 0.8792], ["O", 0.6877, 0.843, 0.6313], ["Pr", 0.4942, 0.7504, 0.8687], ["Pr", 0.5617, 0.5675, 0.8165], ["O", 0.0114, 0.8813, 0.6818], ["Sc", 0.8503, 0.1527, 0.8638], ["O", 0.1735, 0.831, 0.631], ["O", 0.8136, 0.6441, 0.6302], ["O", 0.2586, 0.1908, 0.8833], ["Sc", 0.9889, 0.8104, 0.6427], ["O", 0.377, 0.4922, 0.8839], ["Pr", 0.1985, 0.3423, 0.8531], ["O", 0.7566, 0.7449, 0.7356], ["Pr", 0.3739, 0.5147, 0.9334], ["O", 0.1788, 0.8299, 0.9611], ["Pr", 0.089, 0.3837, 0.703], ["O", 0.4763, 0.5006, 0.6287], ["O", 0.4515, 0.4527, 0.6816], ["Pr", 0.6285, 0.4458, 0.6539], ["O", 0.3683, 0.5973, 0.8268], ["Sc", 0.4702, 0.1334, 0.9432], ["O", 0.5196, 0.0133, 0.9667], ["O", 0.1185, 0.3078, 0.628], ["Pr", 0.907, 0.2039, 0.7934], ["Pr", 0.91, 0.8272, 0.8551], ["O", 0.3478, 0.687, 0.6268], ["O", 0.1612, 0.3713, 0.7959], ["Sc", 0.2017, 0.6565, 0.6545], ["Sc", 0.4937, 0.1204, 0.7521], ["O", 0.4797, 0.1405, 0.8544], ["O", 0.1661, 0.331, 0.9568], ["O", 0.9233, 0.6227, 0.8577], ["O", 0.6589, 0.5672, 0.9096], ["Sc", 0.1266, 0.695, 0.8643], ["O", 0.2894, 0.9512, 0.7416], ["O", 0.2431, 0.5061, 0.6698], ["O", 0.0927, 0.0261, 0.7618], ["O", 0.1434, 0.8734, 0.8798], ["Sc", 0.3299, 0.0302, 0.6454], ["Sc", 0.5908, 0.1269, 0.8862], ["O", 0.823, 0.1408, 0.6264], ["O", 0.7159, 0.3275, 0.629], ["O", 0.9819, 0.7214, 0.7586], ["O", 0.3529, 0.6788, 0.9608], ["Sc", 0.9882, 0.4227, 0.9027], ["Pr", 0.5354, 0.4958, 0.7257], ["O", 0.5302, 0.4979, 0.961], ["O", 0.7972, 0.9849, 0.7647], ["O", 0.4629, 0.4763, 0.7738]]}, "definitions": "The barrier for holes is the channel's valence edge less the insulator's, and that for electrons is the insulator's conduction edge less the channel's. By our own rule, the glass's valence edge passes over one filled level for every 20 anions, which in oxides usually puts it 0.2 to 0.7 eV under the highest, and with nitrogen can put it further. Its conduction edge passes over up to as many empty levels that are spread over fewer than ten atoms.", "run_times": ["r²SCAN and HSE06 on the channel's crystal in our DFT code (4 atoms): 11 s on 16 vCPUs (Intel Xeon).", "melt, quench and vibrations of the glass with PET-MAD, 6 runs (100 atoms): 1,137 to 1,873 s each on 4 vCPUs (AMD EPYC).", "r²SCAN relaxation of the glass in our DFT code, 6 runs (100 atoms): 217 to 840 s each on 16 vCPUs (Intel Xeon).", "levels of the glass in our DFT code, once with HSE06 and twice with dielectric-dependent PBE0, 6 runs (100 atoms): 319 to 1,586 s each on 16 vCPUs (Intel Xeon).", "melt and quench of the insulator on the channel with PET-MAD, 10 runs (282 atoms): 1,145 to 1,337 s each on 16 vCPUs (AMD EPYC).", "r²SCAN relaxation of the stack in our DFT code, 10 runs (372 atoms): 489 to 1,233 s each on 16 vCPUs (Intel Xeon)."]}